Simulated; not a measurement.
{"material": "Co(0001) on Ta-ended TaN(10−11) (tungsten carbide structure)", "family": "metal films on ceramics with which they would react", "design": {"metal": "Co(0001)", "substrate": "theta-TaN(10-11):Ta"}, "interface": "Co(0001) on Ta-ended TaN(10−11) (tungsten carbide structure)", "metal_structure": "hcp", "model": "A clean film on a clean face, at 0 K. It is strained to a common cell with at least six of its atoms to a layer, and never to a smaller one or a multiple of that, even where the two lattices match, so it usually meets the face at many different sites. The work of adhesion is the work to part them, or twice the metal's surface energy if that is less. The contact angle follows from it by the Young–Dupré equation.", "method": "r²SCAN+rVV10 with PAW at 450 eV, in the DFT code. The learned potential PET-MAD searched for the face's reconstruction and the film's placing, and DFT relaxed the lowest that it found, with the ceramic's lower half held and the film's outer layers rigid. There is no dipole correction. Each material's crystal and surface energy, and an insulator's band edges, were calculated once beforehand, and aren't among this design's timed runs.", "check_against_measurements": {"summary": "This method failed its check. On 45 pairs that would react, changes in the work of adhesion were 1.3 J/m² from those of liquid drops, mostly read at second hand, where 0.45 was allowed and predicting none gives 0.94. Under half of the large changes had the right sign. The drops' works were divided by 0.78, for temperature. A real drop lies on the products of its reaction, while this film lies on the unreacted crystal. The angle was not scored, and the height and any barrier are unchecked.", "properties": {}}, "warnings": ["This face's ending names its highest atoms, or an ionic crystal's highest cation, which needn't make up its whole outer plane.", "The pair was screened for reactions by a potential with no spin, which can miss this metal's."], "work_of_adhesion_J_per_m2": 4.49, "work_to_part_J_per_m2": 4.49, "work_to_part_before_sides_relax_J_per_m2": 4.92, "work_to_part_by_PET_MAD_J_per_m2": 4.57, "given_back_as_sides_relax_J_per_m2": {"film": 0.3, "ceramic": 0.12}, "contact_angle_degrees": 40, "metal_surface_energy_J_per_m2": 2.55, "ceramic_surface_energy_mean_of_both_faces_J_per_m2": 3.71, "first_layer_above_highest_ceramic_atom_angstrom": 2.2, "first_layer_to_nearest_ceramic_atom": {"Co–N": {"least_angstrom": 2.13, "mean_angstrom": 3.0, "film_atoms": 15, "film_atoms_near_the_least": 2, "near_means_within_angstrom": 0.35}, "Co–Ta": {"least_angstrom": 2.49, "mean_angstrom": 2.67, "film_atoms": 15, "film_atoms_near_the_least": 12, "near_means_within_angstrom": 0.35}}, "in_the_top_angstrom_of_a_cell_of_the_bare_face": "1 Ta and 1 N", "area_angstrom2": 78.7, "film_principal_strains": [0.0383, -0.0391], "angle_as_laid_between_film_shortest_in_plane_bond_and_face_shortest_repeat_degrees": 32.0, "k_mesh": [4, 3, 1], "crystals": ["TaN is indexed in P-6m2, with a = 2.930 Å, c = 2.880 Å, as DFT relaxed it. It started from the Crystallography Open Database's entry 1538016, which PET-MAD relaxed first."], "structure_relaxed_by_PET_MAD": {"cell_angstrom": [[-7.172, 2.737, 0.0], [-0.07, -10.949, 0.0], [0.0, 0.0, 26.939]], "elements": ["N", "N", "N", "N", "N", "N", "N", "Ta", "Ta", "Ta", "Ta", "Ta", "Ta", "Ta", "N", "N", "N", "N", "N", "N", "N", "Ta", "Ta", "Ta", "Ta", "Ta", "Ta", "Ta", "N", "N", "N", "N", "N", "N", "N", "Ta", "Ta", "Ta", "Ta", "Ta", "Ta", "Ta", "N", "N", "N", "N", "N", "N", "N", "Ta", "Ta", "Ta", "Ta", "Ta", "Ta", "Ta", "N", "N", "N", "N", "N", "N", "N", "Ta", "Ta", "Ta", "Ta", "Ta", "Ta", "Ta", "Co", "Co", "Co", "Co", "Co", "Co", "Co", "Co", "Co", "Co", "Co", "Co", "Co", "Co", "Co", "Co", "Co", "Co", "Co", "Co", "Co", "Co", "Co", "Co", "Co", "Co", "Co", "Co", "Co", "Co", "Co", "Co", "Co", "Co", "Co", "Co", "Co", "Co", "Co", "Co", "Co", "Co", "Co", "Co", "Co", "Co", "Co", "Co", "Co", "Co", "Co", "Co", "Co", "Co", "Co", "Co", "Co", "Co", "Co", "Co"], "positions_angstrom": [[-5.238, -5.844, 5.5], [-4.193, -3.107, 5.5], [-1.13, -5.844, 5.5], [-3.148, -0.37, 5.5], [-0.085, -3.107, 5.5], [-2.174, -8.582, 5.5], [-6.212, 2.368, 5.5], [-3.001, -6.698, 5.764], [-1.956, -3.96, 5.764], [-6.065, -3.96, 5.764], [-0.912, -1.223, 5.764], [-5.02, -1.223, 5.764], [-7.11, -6.698, 5.764], [-3.975, 1.514, 5.764], [-4.077, -7.854, 7.324], [-3.032, -5.117, 7.324], [-7.14, -5.117, 7.324], [-1.988, -2.38, 7.324], [-6.096, -2.38, 7.324], [-0.943, 0.358, 7.324], [-5.051, 0.358, 7.324], [-5.093, -5.898, 7.636], [-4.048, -3.16, 7.636], [-0.984, -5.898, 7.636], [-3.003, -0.423, 7.636], [-7.112, -0.423, 7.636], [-2.029, -8.635, 7.636], [-6.067, 2.314, 7.636], [-6.092, -7.083, 9.235], [-5.047, -4.346, 9.235], [-1.984, -7.083, 9.235], [-4.003, -1.608, 9.235], [-0.939, -4.346, 9.235], [-2.958, 1.129, 9.235], [-7.066, 1.129, 9.235], [-4.026, -7.866, 9.566], [-2.984, -5.139, 9.566], [-7.096, -5.132, 9.57], [-1.941, -2.397, 9.546], [-6.052, -2.4, 9.552], [-0.896, 0.348, 9.553], [-5.004, 0.344, 9.547], [-3.972, -6.325, 11.167], [-2.935, -3.591, 11.125], [-7.053, -3.588, 11.151], [-1.889, -0.843, 11.108], [-6.0, -0.851, 11.11], [-0.922, -9.05, 11.152], [-5.021, -9.053, 11.126], [-6.046, -7.106, 11.489], [-4.995, -4.361, 11.486], [-1.94, -7.101, 11.521], [-3.953, -1.624, 11.447], [-0.882, -4.357, 11.473], [-2.982, -9.848, 11.474], [-7.019, 1.108, 11.449], [-5.958, -5.568, 13.072], [-4.913, -2.8, 12.925], [-1.828, -5.515, 13.077], [-3.868, -0.104, 12.897], [-0.797, -2.821, 12.893], [-2.921, -8.355, 13.079], [-7.024, -8.322, 12.932], [-3.966, -6.322, 13.529], [-2.901, -3.566, 13.413], [-7.005, -3.61, 13.464], [-1.836, -0.896, 13.436], [-5.918, -0.849, 13.439], [-0.881, -9.06, 13.464], [-5.014, -9.089, 13.419], [-7.293, -9.461, 15.572], [-9.647, -8.505, 15.703], [-9.259, -10.86, 15.583], [-8.803, -13.34, 15.189], [-8.258, -15.665, 15.555], [-7.827, -18.06, 15.704], [-12.151, -7.637, 15.57], [-11.573, -10.045, 15.554], [-11.174, -12.452, 15.56], [-10.63, -14.746, 15.804], [-10.214, -17.071, 15.222], [-6.886, -11.856, 15.681], [-13.532, -11.407, 15.706], [-13.154, -13.81, 15.204], [-12.53, -16.135, 15.589], [-8.239, -8.451, 17.554], [-10.712, -7.459, 17.481], [-10.21, -9.874, 17.52], [-9.714, -12.318, 17.454], [-9.172, -14.642, 17.537], [-8.846, -17.013, 17.501], [-13.03, -6.597, 17.509], [-12.582, -9.015, 17.52], [-12.048, -11.355, 17.514], [-11.72, -13.714, 17.534], [-11.168, -16.115, 17.529], [-7.806, -10.768, 17.516], [-7.4, -13.16, 17.52], [-6.854, -15.572, 17.476], [-13.57, -15.157, 17.51], [-7.299, -9.49, 19.435], [-9.69, -8.577, 19.435], [-9.226, -10.95, 19.435], [-8.762, -13.322, 19.435], [-8.298, -15.694, 19.435], [-7.834, -18.066, 19.435], [-12.081, -7.665, 19.435], [-11.617, -10.037, 19.435], [-11.152, -12.41, 19.435], [-10.688, -14.782, 19.435], [-10.224, -17.154, 19.435], [-6.835, -11.862, 19.435], [-13.543, -11.497, 19.435], [-13.079, -13.869, 19.435], [-12.615, -16.242, 19.435], [-8.251, -8.395, 21.439], [-10.642, -7.482, 21.439], [-10.178, -9.855, 21.439], [-9.713, -12.227, 21.439], [-9.249, -14.599, 21.439], [-8.785, -16.972, 21.439], [-13.032, -6.57, 21.439], [-12.568, -8.942, 21.439], [-12.104, -11.315, 21.439], [-11.64, -13.687, 21.439], [-11.176, -16.059, 21.439], [-7.787, -10.767, 21.439], [-7.323, -13.139, 21.439], [-6.859, -15.512, 21.439], [-13.567, -15.147, 21.439]]}, "structure_relaxed_by_DFT": {"cell_angstrom": [[-7.172, 2.737, 0.0], [-0.07, -10.949, 0.0], [0.0, 0.0, 26.939]], "elements": ["N", "N", "N", "N", "N", "N", "N", "Ta", "Ta", "Ta", "Ta", "Ta", "Ta", "Ta", "N", "N", "N", "N", "N", "N", "N", "Ta", "Ta", "Ta", "Ta", "Ta", "Ta", "Ta", "N", "N", "N", "N", "N", "N", "N", "Ta", "Ta", "Ta", "Ta", "Ta", "Ta", "Ta", "N", "N", "N", "N", "N", "N", "N", "Ta", "Ta", "Ta", "Ta", "Ta", "Ta", "Ta", "N", "N", "N", "N", "N", "N", "N", "Ta", "Ta", "Ta", "Ta", "Ta", "Ta", "Ta", "Co", "Co", "Co", "Co", "Co", "Co", "Co", "Co", "Co", "Co", "Co", "Co", "Co", "Co", "Co", "Co", "Co", "Co", "Co", "Co", "Co", "Co", "Co", "Co", "Co", "Co", "Co", "Co", "Co", "Co", "Co", "Co", "Co", "Co", "Co", "Co", "Co", "Co", "Co", "Co", "Co", "Co", "Co", "Co", "Co", "Co", "Co", "Co", "Co", "Co", "Co", "Co", "Co", "Co", "Co", "Co", "Co", "Co", "Co", "Co"], "positions_angstrom": [[-5.238, -5.844, 5.5], [-4.193, -3.107, 5.5], [-1.13, -5.844, 5.5], [-3.148, -0.37, 5.5], [-0.085, -3.107, 5.5], [-2.174, -8.582, 5.5], [-6.212, 2.368, 5.5], [-3.001, -6.698, 5.764], [-1.956, -3.96, 5.764], [-6.065, -3.96, 5.764], [-0.912, -1.223, 5.764], [-5.02, -1.223, 5.764], [-7.11, -6.698, 5.764], [-3.975, 1.514, 5.764], [-4.077, -7.854, 7.324], [-3.032, -5.117, 7.324], [-7.14, -5.117, 7.324], [-1.988, -2.38, 7.324], [-6.096, -2.38, 7.324], [-0.943, 0.358, 7.324], [-5.051, 0.358, 7.324], [-5.093, -5.898, 7.636], [-4.048, -3.16, 7.636], [-0.984, -5.898, 7.636], [-3.003, -0.423, 7.636], [-7.112, -0.423, 7.636], [-2.029, -8.635, 7.636], [-6.067, 2.314, 7.636], [-6.092, -7.083, 9.235], [-5.047, -4.346, 9.235], [-1.984, -7.083, 9.235], [-4.003, -1.608, 9.235], [-0.939, -4.346, 9.235], [-2.958, 1.129, 9.235], [-7.066, 1.129, 9.235], [-4.032, -7.867, 9.557], [-2.99, -5.134, 9.556], [-7.098, -5.131, 9.56], [-1.946, -2.395, 9.544], [-6.054, -2.396, 9.548], [-0.9, 0.346, 9.549], [-5.008, 0.345, 9.544], [-3.981, -6.321, 11.153], [-2.941, -3.582, 11.129], [-7.047, -3.582, 11.143], [-1.898, -0.843, 11.122], [-6.005, -0.844, 11.122], [-0.919, -9.057, 11.146], [-5.03, -9.055, 11.131], [-6.047, -7.104, 11.478], [-4.999, -4.358, 11.478], [-1.94, -7.099, 11.49], [-3.955, -1.623, 11.453], [-0.89, -4.357, 11.464], [-2.985, -9.844, 11.468], [-7.022, 1.107, 11.451], [-5.98, -5.555, 13.019], [-4.926, -2.801, 12.923], [-1.859, -5.532, 12.987], [-3.888, -0.093, 12.9], [-0.817, -2.817, 12.896], [-2.925, -8.324, 13.007], [-7.033, -8.315, 12.924], [-3.951, -6.329, 13.435], [-2.904, -3.578, 13.408], [-7.022, -3.591, 13.416], [-1.846, -0.871, 13.409], [-5.95, -0.857, 13.411], [-0.889, -9.064, 13.415], [-5.016, -9.08, 13.408], [-7.144, -9.464, 15.577], [-9.647, -8.457, 15.761], [-9.156, -10.849, 15.668], [-8.717, -13.272, 15.428], [-8.253, -15.638, 15.714], [-7.768, -18.081, 15.777], [-12.026, -7.647, 15.677], [-11.491, -10.037, 15.614], [-11.171, -12.452, 15.676], [-10.602, -14.744, 15.847], [-10.175, -17.079, 15.352], [-6.815, -11.848, 15.776], [-13.452, -11.415, 15.771], [-13.131, -13.774, 15.151], [-12.554, -16.07, 15.68], [-8.411, -9.022, 17.672], [-10.841, -8.099, 17.762], [-10.366, -10.475, 17.687], [-9.885, -12.865, 17.62], [-9.439, -15.227, 17.796], [-9.004, -17.558, 17.663], [-13.237, -7.197, 17.671], [-12.735, -9.578, 17.702], [-12.274, -11.93, 17.758], [-11.894, -14.287, 17.691], [-11.343, -16.7, 17.611], [-7.993, -11.387, 17.765], [-7.563, -13.772, 17.668], [-6.996, -16.153, 17.624], [-13.745, -15.78, 17.766], [-7.148, -9.224, 19.74], [-9.539, -8.312, 19.74], [-9.075, -10.684, 19.74], [-8.611, -13.056, 19.74], [-8.147, -15.428, 19.74], [-7.683, -17.801, 19.74], [-11.93, -7.399, 19.74], [-11.466, -9.772, 19.74], [-11.001, -12.144, 19.74], [-10.537, -14.516, 19.74], [-10.073, -16.888, 19.74], [-6.684, -11.596, 19.74], [-13.392, -11.231, 19.74], [-12.928, -13.604, 19.74], [-12.464, -15.976, 19.74], [-8.1, -8.129, 21.743], [-10.49, -7.217, 21.743], [-10.026, -9.589, 21.743], [-9.562, -11.961, 21.743], [-9.098, -14.334, 21.743], [-8.634, -16.706, 21.743], [-12.881, -6.304, 21.743], [-12.417, -8.677, 21.743], [-11.953, -11.049, 21.743], [-11.489, -13.421, 21.743], [-11.025, -15.793, 21.743], [-7.636, -10.501, 21.743], [-7.172, -12.874, 21.743], [-6.708, -15.246, 21.743], [-13.416, -14.881, 21.743]]}, "notes_on_the_results": {"warnings": ["By PET-MAD's energies of known phases, these two would react, by 0.04 eV an atom. This is their contact before any new phase has grown."]}, "run_times": ["search of a film's placings with PET-MAD (130 atoms): 118 s on 16 vCPUs (AMD EPYC).", "r²SCAN+rVV10 relaxation of a slab, 5 runs (130 atoms): 4,969 to 5,117 s each on 60 vCPUs (AMD EPYC).", "r²SCAN+rVV10 relaxation of a slab, 5 runs (60 to 70 atoms): 37 to 4,407 s each on 16 vCPUs (AMD EPYC, Intel Xeon)."]}